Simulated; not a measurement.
{"formula": "CuMnCr4S8", "space_group": "F-43m", "property": "relaxed structure and formation energy", "method": {"name": "r²SCAN", "program": "dft", "known_error": "On magnetic metals in our tests, it missed measured formation enthalpies by 0.08 eV per atom and volumes by 2% on average. Its competing phases and elements may have used any of our builds. Put on one zero, their energies agreed within 0.13 meV per atom in nine of ten, but about one magnetic run in fifty ended in another state."}, "notes": ["A learned potential took the relaxation's first steps, and DFT finished it. No distortion of lower symmetry was looked for, except any that an order of spins or orbitals brings, so the crystal may be unstable against one.", "The hull is built from a list of measured and predicted phases of these elements, in the same method. Most of those were relaxed by a learned potential and then loosely by DFT, which in a few left the potential's cell as it was.", "In our tests the cohesive energies of 22 transition metals missed by 0.4 eV per atom on average, and a compound carries its elements' errors in proportion.", "The states at the Fermi level are averaged over about 0.1 eV.", "A label such as S1 counts that element's sites, in the structure's order.", "Our list of phases has no other structure of this formula, so none was compared.", "Without a U, r²SCAN can turn an insulating sulfide or selenide with moments into a metal, as r²SCAN did GaV₄S₈ in our tests, though most such metals had no gap in HSE06 either.", "r²SCAN can give a metal moments that are too large, or that the real one lacks, and can choose the wrong order."], "caution": "Some of these results are doubtful; see the notes after them.", "values": {"formation_energy_eV_per_atom": -0.994, "energy_above_hull_meV_per_atom": 5, "cohesive_energy_eV_per_atom": 4.19, "band_gap_eV": 0.0, "states_at_fermi_level_per_eV_per_atom": 0.34, "unenhanced_sommerfeld_coefficient_mJ_per_K2_per_mol_of_atoms": 0.8, "density_g_per_cm3": 3.9, "volume_Å3_per_atom": 17.74, "magnetic_order": "ferromagnetic", "kind_of_order_is_decided_in_this_method": true, "net_moment_μB_per_formula_unit": 16.0, "dimensions_of_bonding": 3, "is_polar": false, "nearest_neighbours_Å": {"Cu–S": 2.29, "Mn–S": 2.34, "Cr–S": 2.4}, "neighbours": {"Cu": "4 S at 2.29 Å [CuS₄ tetrahedron]", "Mn": "4 S at 2.34 Å [MnS₄ tetrahedron]", "Cr": "6 S (3 at 2.40 and 3 at 2.42 Å) [CrS₆ octahedron, angles 84 to 94°]", "S1": "1 Mn at 2.34 Å and 3 Cr at 2.42 Å", "S2": "1 Cu at 2.29 Å and 3 Cr at 2.40 Å"}, "shortest_distances_of_other_pairs_Å": {"Cr–Cr": 3.47}, "lowest_mixture_of_other_formulas": [{"formula": "CuCr2S4", "space_group": "Fd-3m", "share_of_atoms": 0.5, "formation_energy_eV_per_atom": -0.89, "structure_is_from": "the Materials Project"}, {"formula": "MnCr2S4", "space_group": "Fd-3m", "share_of_atoms": 0.5, "formation_energy_eV_per_atom": -1.108, "structure_is_from": "the Materials Project"}], "energy_above_that_mixture_meV_per_atom": 5}, "structure": {"cell": {"a": 9.978}, "sites": [["Cu", "4a", 0, 0, 0], ["Mn", "4c", 0.25, 0.25, 0.25], ["Cr", "16e", 0.6271, 0.6271, 0.6271], ["S", "16e", 0.3854, 0.3854, 0.3854], ["S", "16e", 0.8673, 0.8673, 0.8673]], "relaxed_in": "r²SCAN", "before_relaxation": {"source": "a calculated one, made by putting other elements into a structure from the Materials Project or the Crystallography Open Database and relaxing it with the learned potential PET-OMat", "space_group": "F-43m", "cell": {"a": 9.976}, "sites": [["Cu", "4a", 0, 0, 0], ["Mn", "4c", 0.25, 0.25, 0.25], ["Cr", "16e", 0.6277, 0.6277, 0.6277], ["S", "16e", 0.3853, 0.3853, 0.3853], ["S", "16e", 0.8665, 0.8665, 0.8665]]}}, "notes_on_the_results": {"notes": ["Through its 4 S, Cu shares corners with 12 Cr. Through its 4 S, Mn shares corners with 12 Cr. Through its 6 S, Cr shares edges with 6 Cr, and corners with 3 Cu and 3 Mn.", "The formation energy is relative to fcc Cu, antiferromagnetic δ-Mn (lower in r²SCAN than its usual form), antiferromagnetic bcc Cr and orthorhombic S₈.", "The Mn ions lie on a symmetry axis and, by a rough count from the net moment, may have their d level partly filled, and no run started from a Jahn–Teller distortion that alternates from ion to ion. So r²SCAN could have missed a gap that needs such a distortion, or an order of the orbitals or charges.", "Its Fermi level lies about 0.3 eV below a gap of about 0.9 eV, with 1 hole between them for every 14 atoms."]}, "run_times": {"relaxation_and_ground_state": ["The learned potential PET-OMat, first guess at the structure, which DFT may not use (14 atoms): 6 s on 4 vCPUs (Intel Xeon).", "r²SCAN single point, 4 runs (14 atoms, spin-polarised): from 17 s (4×4×4 k-mesh) to 29 s (7×7×7 k-mesh) on 4 vCPUs (AMD EPYC), summing to 94 s.", "r²SCAN single point, 11 runs (spin-polarised): from 10 s (14 atoms, 6×6×6 k-mesh, light settings) to 39 s (28 atoms, 108 k-points, light settings) on 16 vCPUs (AMD EPYC), summing to 4.2 min.", "r²SCAN relaxation, 3 runs (spin-polarised): from 14 s (14 atoms, 6×6×6 k-mesh, 5 steps) to 40 s (28 atoms, 108 k-points, 5 steps) on 16 vCPUs (AMD EPYC), summing to 80 s.", "r²SCAN single point with band energies, 2 runs (14 atoms, 8×8×8 k-mesh, spin-polarised): 15 s (bands at 2 k-points) and 23 s (bands at 45 k-points) on 16 vCPUs (AMD EPYC).", "Together these used 1.7 vCPU-hours."]}}